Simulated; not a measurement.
{"formula": "Ta2MoSi2", "space_group": "P4/mbm", "property": "relaxed structure and formation energy", "method": {"name": "r²SCAN", "program": "dft", "known_error": "On alloys and other crystals with few anions or none in our tests, it missed measured formation enthalpies by 0.05 eV per atom and volumes by 1.5% on average. Its competing phases and elements may have used any of our builds. Put on one zero, their energies agreed within 0.13 meV per atom in nine of ten, but about one magnetic run in fifty ended in another state."}, "notes": ["A learned potential took the relaxation's first steps, and DFT finished it. No distortion of lower symmetry was looked for, except any that an order of spins or orbitals brings, so the crystal may be unstable against one.", "The values with spin–orbit coupling rest on a further run, with no atom moved. All the others leave it out.", "The hull is built from a list of measured and predicted phases of these elements, in the same method. Most of those were relaxed by a learned potential and then loosely by DFT, which in a few left the potential's cell as it was.", "In our tests the cohesive energies of 22 transition metals missed by 0.4 eV per atom on average, and a compound carries its elements' errors in proportion.", "The states at the Fermi level are averaged over about 0.1 eV.", "The formation energy is relative to bcc Ta, bcc Mo and diamond Si.", "Our list of phases has no other structure of this formula, so none was compared."], "values": {"formation_energy_eV_per_atom": -0.52, "energy_above_hull_meV_per_atom": 74, "cohesive_energy_eV_per_atom": 6.7, "band_gap_eV": 0.0, "states_at_fermi_level_per_eV_per_atom": 0.51, "unenhanced_sommerfeld_coefficient_mJ_per_K2_per_mol_of_atoms": 1.21, "density_g_per_cm3": 11.25, "volume_Å3_per_atom": 15.18, "magnetic_order": "none", "formation_energy_with_spin_orbit_eV_per_atom": -0.52, "band_gap_with_spin_orbit_eV": 0.0, "states_at_fermi_level_with_spin_orbit_per_eV_per_atom": 0.52, "dimensions_of_bonding": 3, "is_polar": false, "nearest_neighbours_Å": {"Si–Si": 2.41, "Mo–Si": 2.57, "Ta–Si": 2.57}, "neighbours": {"Ta": "6 Si (2 at 2.57 and 4 at 2.65 Å), 4 Mo at 3.01 Å and 7 Ta (1 at 3.13, 4 at 3.44 and 2 at 3.54 Å)", "Mo": "4 Si at 2.57 Å and 8 Ta at 3.01 Å [distorted cuboctahedron]", "Si": "1 Si at 2.41 Å, 6 Ta (2 at 2.57 and 4 at 2.65 Å) and 2 Mo at 2.57 Å"}, "shortest_distances_of_other_pairs_Å": {"Mo–Mo": 3.54}, "lowest_mixture_of_other_formulas": [{"formula": "TaMoSi", "space_group": "P-62m", "share_of_atoms": 0.45, "formation_energy_eV_per_atom": -0.569, "structure_is_from": "OQMD"}, {"formula": "Ta5Si3", "space_group": "I4/mcm", "share_of_atoms": 0.4, "formation_energy_eV_per_atom": -0.669, "structure_is_from": "the Materials Project"}, {"formula": "MoSi2", "space_group": "I4/mmm", "share_of_atoms": 0.15, "formation_energy_eV_per_atom": -0.471, "structure_is_from": "the Materials Project"}], "energy_above_that_mixture_meV_per_atom": 74}, "structure": {"cell": {"a": 6.549, "c": 3.539}, "sites": [["Ta", "4g", 0.169, 0.669, 0], ["Mo", "2b", 0, 0, 0.5], ["Si", "4h", 0.3698, 0.8698, 0.5]], "relaxed_in": "r²SCAN", "before_relaxation": {"source": "a calculated one from the Alexandria database", "space_group": "P4/mbm", "cell": {"a": 6.582, "c": 3.56}, "sites": [["Ta", "4g", 0.1683, 0.6683, 0], ["Mo", "2b", 0, 0, 0.5], ["Si", "4h", 0.3692, 0.8692, 0.5]]}}, "notes_on_the_results": {"notes": ["No lower state came from starting with parallel or opposed spins."]}, "run_times": {"relaxation_and_ground_state": ["The learned potential PET-MAD, first guess at the structure, which DFT may not use (10 atoms): 12 s on 4 vCPUs (AMD EPYC).", "r²SCAN single point, 10 runs: from 7 s (10 atoms, 216 k-points, light settings) to 28 s (20 atoms, 108 k-points, spin-polarised, light settings) on 4 vCPUs (AMD EPYC), summing to 2.4 min.", "r²SCAN single point, 2 runs (20 atoms, spin-polarised, light settings): 11 s (108 k-points) and 11 s (5×5×5 k-mesh) on 16 vCPUs (AMD EPYC).", "r²SCAN relaxation (10 atoms, 224 k-points, 5 steps): 13 s on 4 vCPUs (AMD EPYC).", "r²SCAN relaxation (10 atoms, 576 k-points, 5 steps): 11 s on 16 vCPUs (AMD EPYC).", "r²SCAN single point with band energies (10 atoms, 300 k-points, bands at 158 k-points): 8 s on 16 vCPUs (AMD EPYC).", "r²SCAN single point with density of states (10 atoms, 128 k-points, 1,024-point k-mesh for the density of states): 14 s on 4 vCPUs (AMD EPYC).", "r²SCAN+SOC single point with density of states (10 atoms, 128 k-points, 1,024-point k-mesh for the density of states): 17 s on 16 vCPUs (AMD EPYC).", "Together these used 27 vCPU-minutes."]}}